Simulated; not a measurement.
{"fragment": "CHCHCHCHCH", "formula": "C5H5", "face": "Rh(111)", "about": "Part of a network of reactions for the thermal atomic layer deposition of Rh on itself. The slab was cut from the crystal at rev-vdW-DF2's lattice (a = 3.811 Å), and is 6.6 Å thick, with its lowest 50% of atoms held. In rev-vdW-DF2's tests of this slab with Cl, CO and an adatom, a finer k-mesh than the energies' moved an energy of adsorption by up to 0.01 eV (0.6%), a wider cell (where the site was the same) by 0.04 eV (2.1%), and more held layers by 0.06 eV (3.0%), where the percentages are of those energies' mean size. The clean slab has no moment in rev-vdW-DF2, but r²SCAN+rVV10 has a magnetic state that is 3 meV an atom lower, which isn't used.", "method": "Plane-wave PAW DFT. rev-vdW-DF2 made the structures and vibrations, from starts that learned potentials proposed, and r²SCAN+rVV10, optB88-vdW and RPBE are single points on those structures. optB88-vdW is close kin to rev-vdW-DF2, so their agreement shows little, and RPBE has no dispersion, so it binds large fragments too weakly. A star marks what is adsorbed. Each fragment is alone in its cell on a clean face, where a film that grows is crowded and rough. Energies are electronic, with no zero-point energy unless they say so. The slab is Rh64, with its lowest 32 atoms held, in a cell of 1.01 nm² by 22.5 Å, with a dipole correction. Its k-mesh is 2×2 shifted for structures and 3×3 shifted for energies, which are extrapolated from a Gaussian smearing of 0.2 eV. Each energy had a search for lower electronic states. rev-vdW-DF2's also tested for a magnet, and the other methods have spin only where it found one. Free molecules and solids were relaxed in rev-vdW-DF2 too, in cells and meshes of their own, and each method has one cutoff for them and the slab. Atoms count as bonded within 1.22 times the sum of their covalent radii plus 0.1 Å, and hollows of different stacking aren't told apart. Wavenumbers are with the slab held still, so by the reduced mass the stretch of a bond to one of its atoms is too low, by up to about half where that atom is much the lighter.", "search": "The learned potential PET-MAD relaxed 112 starts, which were made by docking it at random sites. It then tried 96 changes to the lowest. Another learned potential relaxed 144 more starts. DFT relaxed 5 of the proposed structures.", "known_errors": ["Against 9 binding energies of H, O and small molecules on Ru, Rh and Ir, derived from measurements, the mean absolute error was 0.33 eV (29% of the mean size) in rev-vdW-DF2, 0.49 (43%) in r²SCAN+rVV10, 0.33 (29%) in optB88-vdW and 0.29 (25%) in RPBE. In rev-vdW-DF2, all of them were too strong. RPBE's error is mostly that of NH₃ and two alkanes, which it binds too weakly or not at all. In rev-vdW-DF2, 7 differences between them of over 0.2 eV (0.61 on average) were 25% off, and 100% had the right sign. So rev-vdW-DF2 missed our pass mark (0.2 eV and 25%, with differences under 50% off and 85% right in sign). Trends between faces are barely tested. No measured case had a halogen, a precursor or a large ligand, or was on Mo or a compound.", "A random 75 early fragments were searched again, about three times as hard and from another seed. In rev-vdW-DF2 that found a state over 0.1 eV lower (3% of a mean formation energy) in 6 of them, by at most 0.8 eV. The larger ones among them had had about 50 to 65 starts on PET-MAD, where later ones have 112."], "first_starts_that_became_something_else_on_PET-MAD": {"(Cp)*": 8, "CCHCHCHC* + 2 H*": 1}, "formation_energy_eV": {"reaction": "5 CH4(g) → CHCHCHCHCH* + 7.5 H2(g)", "rev-vdW-DF2": 3.96, "r²SCAN+rVV10": 4.32, "optB88-vdW": 4.13, "RPBE": 6.01, "range": "2.05 eV, 45% of their mean size (0.36 eV without RPBE)", "signs": "agree"}, "in_rev-vdW-DF2": {"bonded": "C to 3 Rh; C to 1 Rh (×3); C to 2 Rh", "bonds_to_the_slab_Å": {"C1–Rh(s)": [2.01, 2.15, 2.27], "C3–Rh(s)": [2.14], "C5–Rh(s)": [2.2], "C7–Rh(s)": [2.18], "C9–Rh(s)": [2.03, 2.06]}, "own_bonds_Å": {"C1–C3": 1.44, "C3–C5": 1.46, "C5–C7": 1.43, "C7–C9": 1.46}, "bader_charge_e": -0.42, "bader_charges_e": {"C1": -0.28, "C3": -0.06, "C5": -0.06, "C7": -0.07, "C9": -0.21}, "work_function_eV": {"clean": 5.43, "with_it": 4.56}, "d_band_centre_of_the_bonded_atoms_when_clean_eV": -1.77, "largest_move_of_a_slab_atom_Å": 0.24, "wavenumbers_cm-1": "145 176 282 327 366 399 464 472 513 556 674 693 754 794 831 878 916 970 1056 1070 1140 1171 1314 1350 1374 2698 2956 3007 3014 3055", "poses_and_their_eV_above_it_on_the_structures_mesh": [["C to 3 Rh; C to 1 Rh (×3); C to 2 Rh", 0.0], ["C to 2 Rh; C to 1 Rh (×3); C to 3 Rh", 0.03], ["C to 2 Rh (×2); C to 1 Rh (×3)", 0.07], ["C to 3 Rh (×2); C to 1 Rh (×3)", 0.37]], "structure_Å": "C1 0.00 0.00 1.55; H2 -0.05 -1.00 2.06; C3 0.88 0.97 2.13; H4 1.67 0.64 2.81; C5 0.52 2.38 2.21; H6 1.23 3.04 2.72; C7 -0.84 2.84 2.12; H8 -1.08 3.78 2.64; C9 -1.95 2.01 1.68; H10 -2.72 1.72 2.41; Rh(s) 0.02 -1.69 0.03; Rh(s) -1.38 0.66 0.23; Rh(s) 1.43 0.66 0.08; Rh(s) 0.08 3.05 0.16; Rh(s) -2.69 2.99 0.07"}, "run_times": ["a search for a fragment's poses with the learned potential PET-MAD (74 atoms): 489 s on 16 vCPUs (AMD EPYC).", "relaxations with a learned potential, and not DFT (74 atoms): 16 s on one shared H100.", "rev-vdW-DF2 relaxation of a slab, 6 runs (64 to 74 atoms): 27 to 153 s each on 16 vCPUs (AMD EPYC).", "rev-vdW-DF2 single point on a slab, with a search for lower electronic states, 3 runs (64 to 74 atoms): 21 to 378 s each on 16 vCPUs (AMD EPYC).", "r²SCAN+rVV10 single point on a slab, with a search for lower electronic states, 2 runs (64 to 74 atoms): 103 to 171 s each on 16 vCPUs (AMD EPYC).", "optB88-vdW single point on a slab, with a search for lower electronic states, 2 runs (64 to 74 atoms): 43 to 72 s each on 16 vCPUs (AMD EPYC).", "RPBE single point on a slab, with a search for lower electronic states, 2 runs (64 to 74 atoms): 26 to 61 s each on 16 vCPUs (AMD EPYC).", "rev-vdW-DF2 force constants of an adsorbate by finite differences in the DFT code, 2 runs (74 atoms): 457 to 557 s each on 16 vCPUs (AMD EPYC)."]}